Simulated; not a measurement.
{"formula": "Ba10Bi7Sb3O30", "space_group": "P-1", "property": "relaxed structure and formation energy", "method": {"name": "r²SCAN", "program": "dft", "known_error": "On oxides and halides in our tests, it missed measured formation enthalpies by 0.07 eV per atom and volumes by 1% on average. Its competing phases and elements may have used any of our builds. Put on one zero, their energies agreed within 0.13 meV per atom in nine of ten, but about one magnetic run in fifty ended in another state."}, "notes": ["A learned potential took the relaxation's first steps, and DFT finished it. No distortion of lower symmetry was looked for, except any that an order of spins or orbitals brings, so the crystal may be unstable against one.", "The values with spin–orbit coupling rest on a further run, with no atom moved. All the others leave it out. In our tests on four compounds of Pb, formation energies lay 0.12 eV per atom below measured enthalpies on average without the coupling, and 0.03 below with it.", "The hull is built from a list of measured and predicted phases of these elements, in the same method. Most of those were relaxed by a learned potential and then loosely by DFT, which in a few left the potential's cell as it was.", "Without spin–orbit coupling, which lowers free atoms of Tl, Pb, Bi and Po, the cohesive energy is too high.", "A label such as Ba1 counts that element's sites, in the structure's order.", "The formation energy is relative to bcc Ba, rhombohedral Bi, rhombohedral Sb and O₂ molecules.", "Our list of phases has no other structure of this formula, so none was compared."], "caution": "Some of these results are doubtful; see the notes after them.", "values": {"formation_energy_eV_per_atom": -2.138, "energy_above_hull_meV_per_atom": 2, "cohesive_energy_eV_per_atom": 4.72, "band_gap_eV": 0.99, "density_g_per_cm3": 7.61, "volume_Å3_per_atom": 16.06, "magnetic_order": "none", "formation_energy_with_spin_orbit_eV_per_atom": -2.065, "band_gap_with_spin_orbit_eV": 0.89, "dimensions_of_bonding": 3, "is_polar": false, "nearest_neighbours_Å": {"Sb–O": 2.0, "Bi–O": 2.11, "Ba–O": 2.7}, "neighbours": {"Ba1, Ba2 and Ba3": "12 O at 2.70 to 3.41 Å [distorted BaO₁₂ cuboctahedron]", "Ba4 and Ba5": "11 O at 2.73 to 3.30 Å [1 more O at 3.49 to 3.55 Å]", "Bi1, Bi2 and Bi3": "6 O at 2.25 to 2.37 Å [BiO₆ octahedron]", "Bi4": "6 O (2 at 2.11 and 4 at 2.12 Å) [BiO₆ octahedron]", "Sb1 and Sb2": "6 O at 2.00 to 2.01 Å [SbO₆ octahedron]", "O1": "1 Sb at 2.00 Å, 1 Bi at 2.34 Å (Sb–O–Bi 160°) and 3 Ba (1 at 2.73, 1 at 3.00 and 1 at 3.11 Å)", "O2, O7, O9 and O13": "1 Sb at 2.01 Å, 1 Bi at 2.32 to 2.34 Å (Sb–O–Bi 162 to 169°) and 4 Ba at 2.73 to 3.37 Å", "O3, O4, O10 and O14": "1 Sb at 2.00 to 2.01 Å, 1 Bi at 2.33 to 2.37 Å (Sb–O–Bi 164 to 166°) and 4 Ba (2 at 2.83 to 2.86 and 2 at 3.20 to 3.30 Å)", "O5, O8 and O11": "2 Bi at 2.11 to 2.29 Å (159 to 166° apart) and 4 Ba (2 at 2.78 to 2.88 and 2 at 3.26 to 3.41 Å)", "O6": "2 Bi at 2.11 and 2.29 Å (155° apart) and 3 Ba (1 at 2.70, 1 at 2.97 and 1 at 3.24 Å)", "O12": "2 Bi at 2.12 and 2.28 Å (158° apart) and 3 Ba (1 at 2.72, 1 at 3.06 and 1 at 3.14 Å)", "O15": "2 Bi at 2.12 and 2.27 Å (167° apart) and 4 Ba at 2.84 to 3.27 Å"}, "shortest_distances_of_other_pairs_Å": {"Ba–Sb": 3.68, "Ba–Bi": 3.68}, "lowest_mixture_of_other_formulas": [{"formula": "Ba2BiSbO6", "space_group": "C2/m", "share_of_atoms": 0.6, "formation_energy_eV_per_atom": -2.236, "structure_is_from": "the Materials Project"}, {"formula": "BaBiO3", "space_group": "C2/m", "share_of_atoms": 0.4, "formation_energy_eV_per_atom": -1.995, "structure_is_from": "the Materials Project"}], "energy_above_that_mixture_meV_per_atom": 2}, "structure": {"cell": {"a": 6.1, "b": 10.535, "c": 13.719, "alpha": 74.85, "beta": 76.59, "gamma": 73.22}, "sites": [["Ba", "2i", 0.0001, 0.25, 0.7437], ["Ba", "2i", 0.204, 0.1497, 0.4513], ["Ba", "2i", 0.2004, 0.6545, 0.945], ["Ba", "2i", 0.3946, 0.0508, 0.1533], ["Ba", "2i", 0.4054, 0.553, 0.6477], ["Bi", "1a", 0, 0, 0], ["Bi", "2i", 0.1951, 0.3995, 0.2023], ["Bi", "2i", 0.3973, 0.8006, 0.4022], ["Bi", "2i", 0.399, 0.3007, 0.8996], ["Sb", "1g", 0, 0.5, 0.5], ["Sb", "2i", 0.1989, 0.9017, 0.6993], ["O", "2i", -0.0101, 0.7774, 0.7216], ["O", "2i", 0.0548, 0.9415, 0.352], ["O", "2i", 0.0799, 0.9306, 0.8433], ["O", "2i", 0.118, 0.4745, 0.3561], ["O", "2i", 0.1486, 0.4739, 0.8412], ["O", "2i", 0.1622, 0.1796, 0.9225], ["O", "2i", 0.1994, 0.6306, 0.4775], ["O", "2i", 0.2741, 0.3312, 0.0514], ["O", "2i", 0.2601, 0.3455, 0.548], ["O", "2i", 0.3183, 0.8732, 0.5558], ["O", "2i", 0.3493, 0.8711, 0.043], ["O", "2i", 0.3711, 0.5729, 0.1238], ["O", "2i", 0.4032, 0.03, 0.6754], ["O", "2i", 0.4523, 0.7458, 0.7496], ["O", "2i", 0.4759, 0.7319, 0.2515]], "relaxed_in": "r²SCAN", "before_relaxation": {"source": "a guess, made by putting other elements into another crystal's structure, and relaxing or resizing it with learned potentials", "space_group": "P-1", "cell": {"a": 6.13, "b": 10.479, "c": 13.683, "alpha": 75.38, "beta": 77.08, "gamma": 73.07}, "sites": [["Ba", "2i", 0.0029, 0.2504, 0.7448], ["Ba", "2i", 0.1991, 0.1498, 0.4512], ["Ba", "2i", 0.2009, 0.6518, 0.9471], ["Ba", "2i", 0.3989, 0.048, 0.1538], ["Ba", "2i", 0.3987, 0.5551, 0.6463], ["Bi", "1a", 0, 0, 0], ["Bi", "2i", 0.1983, 0.3979, 0.2027], ["Bi", "2i", 0.3977, 0.8007, 0.4018], ["Bi", "2i", 0.3995, 0.3009, 0.8996], ["Sb", "1g", 0, 0.5, 0.5], ["Sb", "2i", 0.1986, 0.9013, 0.6999], ["O", "2i", 0.0008, 0.7706, 0.7228], ["O", "2i", 0.0502, 0.9515, 0.3653], ["O", "2i", 0.0546, 0.9462, 0.8382], ["O", "2i", 0.1449, 0.4558, 0.3625], ["O", "2i", 0.1505, 0.4607, 0.8288], ["O", "2i", 0.1795, 0.1712, 0.9244], ["O", "2i", 0.1867, 0.6378, 0.4753], ["O", "2i", 0.2496, 0.3482, 0.0451], ["O", "2i", 0.2558, 0.3563, 0.5627], ["O", "2i", 0.3434, 0.8556, 0.5624], ["O", "2i", 0.3504, 0.8585, 0.0304], ["O", "2i", 0.3845, 0.5667, 0.1257], ["O", "2i", 0.3928, 0.0349, 0.6746], ["O", "2i", 0.4478, 0.7539, 0.7638], ["O", "2i", 0.4487, 0.7501, 0.2444]]}}, "notes_on_the_results": {"notes": ["Through its 11 to 12 O, each Ba shares faces with 5 to 6 Ba, 3 to 7 Bi and 1 to 4 Sb, edges with 0 to 1 Ba and 0 to 2 Bi, and corners with 11 to 12 Ba. Through its 6 O, each Bi shares faces with 6 to 8 Ba, edges with 0 to 2 Ba, and corners with 1 to 6 Bi (Bi–O–Bi 155 to 167°) and 0 to 5 Sb. Through its 6 O, each Sb shares faces with 8 Ba, and corners with 6 Bi.", "The relaxed crystal is itself among the listed phases, one built by analogy with a form of Ba₁₀Bi₇Nb₃O₃₀.", "No moments survive from a start with parallel spins.", "Whether the band gap is direct is left open, since the calculated cell is nearly 5 copies of a smaller one, whose bands it folds together.", "At its size, the gap in r²SCAN is typically 20 to 40% too narrow, by our tests, and can be under half the real one."]}, "run_times": {"relaxation_and_ground_state": ["The learned potential PET-MAD, first guess at the structure, which DFT may not use (50 atoms): 21 s on 4 vCPUs (AMD EPYC).", "r²SCAN single point, 3 runs (50 atoms): from 8 s (8 k-points) to 26 s (60 k-points) on 16 vCPUs (AMD EPYC), summing to 60 s.", "r²SCAN relaxation (50 atoms, 16 k-points, 10 steps): 56 s on 16 vCPUs (Intel Xeon).", "r²SCAN single point with band energies, 3 runs (50 atoms, 16 k-points): from 20 s (bands at 15 k-points) to 56 s (bands at 82 k-points) on 16 vCPUs, summing to 2.0 min.", "r²SCAN+SOC single point with band energies (50 atoms, 8 k-points, bands at 11 k-points): 36 s on 16 vCPUs (AMD EPYC).", "Together these used 73 vCPU-minutes."]}}